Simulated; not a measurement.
{"formula": "FeGeOTe", "space_group": "P4/nmm", "property": "band gap", "method": {"name": "HSE06, without phonons or spin–orbit coupling", "program": "dft", "known_error": "In our tests on 44 magnetic insulators of 3d metals, HSE06 missed the measured gap, mostly an edge of absorption, by 0.7 eV on average, and was usually too wide."}, "notes": ["Whether the gap is direct is judged in the zone of the magnetic cell, which is 4 times as large as the crystal's primitive cell and folds its bands.", "Spin–orbit coupling, which is left out, may narrow or close this gap.", "In our tests on 257 tellurides, it took 0.2 eV off the gap in the median, and up to 0.6.", "HSE06 can hold up moments and open a false gap in a compound that is really a metal, as many with one d electron or a mixed valence are.", "HSE06 with spin–orbit coupling isn't set up here for magnets.", "The remaining notes are on the crystal's structure and ground state.", "r²SCAN can give a metal moments that are too large, or that the real one lacks, and can choose the wrong order."], "caution": "The crystal's structure or ground state is in some doubt; see the notes after the results.", "structure": {"origin_choice": 2, "cell": {"a": 4.087, "c": 8.754}, "sites": [["Fe", "2c", 0.25, 0.25, 0.0095], ["Ge", "2c", 0.25, 0.25, 0.3349], ["O", "2a", 0.75, 0.25, 0], ["Te", "2c", 0.25, 0.25, 0.657]], "relaxed_in": "r²SCAN", "starting_structure": "a calculated one from the Open Quantum Materials Database"}, "values": {"band_gap_eV": 0.18, "gap_type": "indirect", "least_direct_gap_eV": 0.44, "band_gap_with_spin_orbit_eV": null}, "ground_state": {"method": "r²SCAN", "program": "dft", "energy_above_hull_meV_per_atom": 217, "band_gap_eV": 0.0, "band_gap_with_spin_orbit_eV": 0.0, "magnetic_order": "antiferromagnetic"}, "notes_on_the_results": {"notes": ["The remaining notes are on the crystal's structure and ground state.", "In its magnetic order, a distortion shifts atoms by up to 0.01 Å, which is averaged out in the structure that is given."]}, "run_times": {"this_property": ["HSE06 single point with band energies, 9 runs (32 atoms, 16 k-points, spin-polarised): from 77 s (bands at 4 k-points) to 2.2 min (bands at 15 k-points) on 32 vCPUs (AMD EPYC), summing to 17 min.", "PBEsol+U single point, 2 runs (32 atoms, 4 k-points, spin-polarised): 15 s to 2.1 min each on 4 vCPUs (AMD EPYC).", "PBEsol+U search for the lowest filling of the orbitals (32 atoms, 4 k-points, spin-polarised, light settings): 13 min on 4 vCPUs (AMD EPYC).", "Together these used 10 vCPU-hours."]}}